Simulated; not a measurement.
{"property": "capture of carriers at a defect's level", "host": "wurtzite AlN", "formula": "AlN", "space_group": "P6_3mc", "defect": "Al on a site of N", "symbol": "Al_N", "level": "(+2/+1)", "series": ["Capture at the levels of Al_N in wurtzite AlN", "Capture at the (+2/+1) level of Al_N in wurtzite AlN, alone and with a neighbouring defect", "Capture at the (+2/+1) level of defects on a site of N in wurtzite AlN", "Capture at the (+2/+1) level of Al on an anion's site, in several hosts"], "method": "Every value is calculated by DFT, and not measured, in our plane-wave PAW DFT code. Each is under its method's name: the screened hybrid HSE06; DD-r²SCAN, which is r²SCAN with a share of 1/ε∞ = 0.236 of unscreened exact exchange; the middle-range hybrid HISS; or plain r²SCAN, whose gap is too narrow. The cell has 160 sites, on r²SCAN's lattice, with one mean-value k-point and smooth cutoffs centred on 480 eV (HSE06 and HISS) and 510 eV (DD-r²SCAN and r²SCAN). Each charge's start came from a search of many sites, shapes and spins in r²SCAN and HSE06. HSE06 relaxed those starts. To find two states that a downhill path joins, one charge's structure is then given the other charge and relaxed. Each method relaxed both states at those spins, and followed each along the line through the minima, with closed shells kept unpolarised. Lower electronic states were searched for at both minima's structures, and not at the other points. The points take a looser SCF tolerance than the default, which moved a test's energy by under 0.2 meV. Where the carrier leaves its orbital on the defect, the difference of the two curves is extended as a straight line. Levels have Kumagai and Oba's correction (Phys. Rev. B 89, 195205), and count from that method's own band edges. The ions beyond the cell are added, as a second vibration that a point charge displaces, to the relaxation energies, Huang–Rhys factors, light, barriers and cross-sections. Cross-sections follow Alkauskas, Yan and Van de Walle (Phys. Rev. B 90, 075202), on each method's anharmonic curves. All take HSE06's electron–phonon coupling with the bands within 26 meV of the edge, uncorrected for the cell's charge, and a point charge's Sommerfeld factor at HSE06's harmonic mean mass. That analysis is by our own code. There is no spin–orbit coupling, dispersion term, vibrational entropy or narrowing of the gap by vibrations.", "lab_check": {"result": "This kind missed most of the marks that were set before it was compared with measurements. Only its levels passed. The figures are HSE06's, mostly for Si, Ge and GaN, and no gate oxide or silicon nitride was checked.", "levels": "Passed in HSE06 and DD-r²SCAN, and missed in the other two. 55 of 57 were found, and missed by 0.13 eV on average (10% of the gap), and by up to 0.67. DD-r²SCAN's missed by 0.13, HISS's by 0.18 and r²SCAN's by 0.28. Differences within a host missed by 0.14 eV, which is 90% of their mean size, though those over 0.2 eV had the right sign in 93% of pairs. The only three in oxides (Ga₂O₃ and ZnO) were all about 0.4 eV too shallow (34 to 71% of their depth). HSE06's gaps of GaN and AlN are 8% too narrow, and the other hybrids' 5 to 16% too wide. Oxides' gaps may be further off.", "relaxation_energies": "Missed. 20 were too large by 0.17 eV on average (53% of the measured mean), as an offset and not a factor, and the other hybrids' were larger still. In GaN about 0.07 eV of that comes from how the measured ones are defined. Changes within a host were good to 28%, and those over 0.1 eV had the right sign in 96% of pairs. Ten phonon energies were 37% too low, largely as they leave out the ions beyond the cell.", "light": "Missed. All 16 energies were too low, by 0.45 eV on average (17%; DD-r²SCAN's missed by 12% and HISS's by 11%) and by up to 1.3 in ZnO, though changes over 0.2 eV within a host all had the right sign. Ten widths in GaN were within 11% on average, but their order was unreliable.", "cross_sections": "Missed badly. 30 of 44 got a value. The 16 that release under three times their relaxation energy were off by a median factor of 10, and by up to 10⁵. The other 14 were off by a median factor of about 6,000, and by up to 10¹⁰ or more, nearly all too low, as were all 7 at attractive centres.", "barriers": "Missed. The cross-sections' own had a value for only 11, which missed by 0.02 eV on average, or as much as their size. Of the 16 classical barriers on the curves, 8 were under 0.1 eV, and the rest were 0.12 to 2.3 eV. So a high barrier or a small cross-section here doesn't show that the real capture is slow."}, "known_error": "A random sample, of 69 levels of 25 defects, was repeated in HSE06 in a cell about twice as large, at one k-point. In gaps over 2 eV the levels moved by 0.3% of the gap on average, the relaxation energies by 1.5% of their mean and the barriers by 5% of theirs. In narrower gaps those were 1.3%, 7% and 27%, the last mostly in a few cases. Cross-sections typically moved under twofold, but at worst by over 10⁵ (in Ge). By the later, fuller set of those repeats, about one in nine distances between the minima, and one in seven Huang–Rhys factors, moved by 10% or more. Searching 26 crossings in all coordinates changed their barriers by about 20% of their mean, and lowered 5 by over 0.1 eV. In a small cell, VASP's HSE06 repeated 172 sums of the two relaxation energies to 0.3% of their mean in the wider gaps, and to 0.5% in the narrower. In one more it ended in another electronic state, and was 55% higher. A barrier that rests on an extended curve is rough. Searching 47 defects again, with three times the random moves, found a state that was over 0.1 eV lower at 5 of their 154 stable charges (3%), all in oxides.", "definitions": "Q is the mass-weighted distance along the straight line from the higher charge's minimum (x = 0) to the lower's (x = 1). A charge's relaxation energy is its energy at the other's structure above its own minimum. Its phonon energy is from the cell's curvature along Q about that minimum, and its Huang–Rhys factor counts the phonons in its relaxation. A barrier on the curves is the least classical energy at which the two states meet, with the carrier at its band's edge. Tunnelling or a crossing off the line can make a real activation energy far lower, and a repulsive centre's field adds to it. Marcus's is (released − λ)²/4λ, for the mean relaxation energy λ, where the two are within twofold. A capture is inverted if it releases more than the final charge's relaxation energy. Light's energies are vertical ones, between the level and that band's edge. They're given where they lie in the gap and both charges keep the carrier on the defect, and don't show that it glows. A width is at half height, for a Gaussian. It takes one vibration along the line for all those in the cell, and so is narrower than they would give wherever soft and stiff ones both take part. A cross-section is for direct capture by many phonons alone, into one final structure, and is the coefficient over √(3kT/m), with the density-of-states mass. It leaves out capture through excited or hydrogen-like states, other vibrations, Auger capture and light, so a real one can be far larger. The carrier is taken to be in its band, though many oxides trap holes by themselves. A host's atom between the sites, with an empty site beside it, has sometimes just swung aside by about 1 Å, with its bonds whole. A small v is a vacancy.", "notes_with_values_in_HSE06_unless_they_name_another_method": ["Some of these results are doubtful; see the notes after them."], "band_gap_eV": {"HSE06": 5.59, "DD-r²SCAN": 6.65, "HISS": 6.62, "r²SCAN": 4.91}, "level_above_valence_band_eV": {"HSE06": 2.75, "DD-r²SCAN": 3.2, "HISS": 3.19, "r²SCAN": 2.19}, "distance_between_the_minima_u½Å": {"HSE06": 3.87, "DD-r²SCAN": 3.81, "HISS": 3.89, "r²SCAN": 3.77}, "longest_move_of_an_atom_Å": {"HSE06": 0.48, "DD-r²SCAN": 0.47, "HISS": 0.48, "r²SCAN": 0.47}, "part_of_each_relaxation_energy_from_ions_beyond_the_cell_eV": 0.2, "states": [{"charge": 2, "net_spin_μB": 2, "structure_in_HSE06": "One Al lies between the sites, with 4 N at 1.83 to 1.92 Å and 4 Al at 2.38 to 2.56 Å. One Al lies 0.75 Å from a 4-fold site of N, with 1 N at 2.13 Å and 4 Al at 2.35 to 2.52 Å. A 4-fold site of Al is empty, 1.06 Å from the Al and 1.32 Å from the Al. Those two atoms are 2.38 Å apart.", "relaxation_energy_eV": {"HSE06": 1.07, "DD-r²SCAN": 1.11, "HISS": 1.16, "r²SCAN": 1.01}, "phonon_energy_meV": {"HSE06": 33, "DD-r²SCAN": 34, "HISS": 34, "r²SCAN": 32}, "Huang_Rhys_factor": {"HSE06": 28.0, "DD-r²SCAN": 29.0, "HISS": 30.0, "r²SCAN": 27.0}}, {"charge": 1, "net_spin_μB": 3, "structure_in_HSE06": "One Al lies 0.35 Å from a 4-fold site of N, with 4 Al at 2.37 to 2.39 Å and 3 N at 2.94 to 2.95 Å. Of the host's other atoms, these have drawn together: Al–N from 3.08 to 2.12 Å.", "relaxation_energy_eV": {"HSE06": 1.34, "DD-r²SCAN": 1.41, "HISS": 1.53, "r²SCAN": 1.28}, "phonon_energy_meV": {"HSE06": 29, "DD-r²SCAN": 30, "HISS": 31, "r²SCAN": 29}, "Huang_Rhys_factor": {"HSE06": 41.0, "DD-r²SCAN": 42.0, "HISS": 44.0, "r²SCAN": 39.0}}], "electron_capture": {"reaction": "Al_N(+2) + e⁻ → Al_N(+1)", "centre": "attractive", "energy_released_eV": {"HSE06": 2.84, "DD-r²SCAN": 3.45, "HISS": 3.43, "r²SCAN": 2.72}, "barrier_on_the_curves_eV": {"DD-r²SCAN": "over 2.5"}, "Marcus's_barrier_eV": {"HSE06": 0.55, "DD-r²SCAN": 0.94, "HISS": 0.81, "r²SCAN": 0.54}, "emitted_light_eV": {"HSE06": 1.5, "DD-r²SCAN": 2.03, "HISS": 1.9, "r²SCAN": 1.44}, "its_width_at_0_K_eV": {"HSE06": 0.47, "DD-r²SCAN": 0.49, "HISS": 0.5, "r²SCAN": 0.47}, "absorbed_light_that_frees_the_carrier_eV": {"HSE06": 3.91, "DD-r²SCAN": 4.55, "HISS": 4.59, "r²SCAN": 3.73}, "doubts_on_the_cross_section": "An attractive centre often captures much faster through its hydrogen-like states.", "direct_multiphonon_cross_section_at_300_K_cm²": {"HSE06": 5.3e-20, "DD-r²SCAN": 6.3e-24, "HISS": 9.6e-23, "r²SCAN": 1.2e-19}, "its_range_among_the_hybrids_in_decades": 3.9, "in_HSE06": {"coupling_eV_per_u½Å": 0.021, "coupling_taken_at": "Al_N(+1)", "Sommerfeld_factor_at_300_K": 22.0, "coefficient_at_300_K_cm³_per_s": 1.1e-12, "cross_section_cm²": {"150 K": 4.3e-20, "450 K": 1e-19}, "its_activation_energy_near_300_K_eV": 0.03}}, "hole_capture": {"reaction": "Al_N(+1) + h⁺ → Al_N(+2)", "centre": "repulsive", "energy_released_eV": {"HSE06": 2.75, "DD-r²SCAN": 3.2, "HISS": 3.19, "r²SCAN": 2.19}, "barrier_rests_on_an_extended_curve_in": "HSE06, HISS and r²SCAN", "barrier_on_the_curves_eV": {"HSE06": "0.9 to 1.7, by where the extension begins", "DD-r²SCAN": "not found, as too few points count", "HISS": "1.4 to 2.3, by where the extension begins", "r²SCAN": "0.5 to 0.8, by where the extension begins"}, "Marcus's_barrier_eV": {"HSE06": 0.5, "DD-r²SCAN": 0.75, "HISS": 0.63, "r²SCAN": 0.24}, "emitted_light_eV": {"HSE06": 1.69, "DD-r²SCAN": 2.09, "HISS": 2.03, "r²SCAN": 1.18}, "its_width_at_0_K_eV": {"HSE06": 0.41, "DD-r²SCAN": 0.41, "HISS": 0.42, "r²SCAN": 0.4}, "absorbed_light_that_frees_the_carrier_eV": {"HSE06": 4.1, "DD-r²SCAN": 4.62, "HISS": 4.72, "r²SCAN": 3.46}, "no_cross_section": "The curves give none."}, "agreement_between_methods": {"the_level_lies": {"in the gap's lower half": "HSE06, DD-r²SCAN, HISS and r²SCAN"}, "the_electron's_capture_is": {"inverted": "HSE06, DD-r²SCAN, HISS and r²SCAN"}, "the_hole's_capture_is": {"inverted": "HSE06, DD-r²SCAN, HISS and r²SCAN"}, "range_of_λ_among_the_hybrids_as_percent_of_its_mean": 11}, "atoms_in_HSE06": {"orbital_that_takes_the_carrier": "By Löwdin's projections at x = 0.5 and one k-point, which can make like atoms differ, it has 41% on Al1 (mostly p), 12% on N1 (mostly p), 6% on Al2 (mostly p) and 6% on Al6 (mostly p), and 2% on the half of the atoms that is furthest from the defect.", "bonds_and_near_distances_that_change_most_Å_from_+2_to_+1": ["N1–Al1 2.129 → 2.951", "Al7–N1 2.121 → 1.882", "Al2–N4 1.920 → 2.119", "Al6–Al1 2.515 → 2.369", "Al5–Al1 2.510 → 2.369", "Al2–Al4 2.493 → 2.610"], "columns": "atom | place at x = 0, in Å from the defect's middle | move to x = 1, in Å | moments at x = 0 and 1, in μB", "nearest_atoms": ["Al1 | -0.29 0.15 1.19 | 0.34 -0.18 0.28 | 0.63 0.96", "Al2 | 0.23 -0.12 -1.12 | -0.17 0.09 0.20 | 0.05 0.17", "N1 | -1.35 0.79 -0.54 | -0.21 0.12 -0.27 | 0.01 0.09", "N2 | 1.71 0.90 -0.82 | -0.03 0.01 0.01 | 0.05 0.09", "N3 | 0.08 -1.92 -0.81 | -0.02 0.01 0.00 | 0.05 0.09", "N4 | 0.09 -0.04 -3.03 | -0.03 0.02 -0.01 | 0.00 0.00", "Al3 | -1.85 1.08 2.66 | 0.09 -0.06 -0.10 | 0.21 0.24", "Al4 | 1.79 0.96 -2.73 | -0.07 -0.03 0.04 | 0.01 0.01", "Al5 | 0.04 -2.00 2.44 | 0.02 -0.14 0.11 | 0.18 0.24", "Al6 | 1.74 0.97 2.44 | 0.14 0.05 0.12 | 0.17 0.24", "Al7 | -1.55 0.91 -2.65 | -0.05 0.03 -0.04 | 0.00 0.01"]}, "curves_in_HSE06": {"columns": "x | Q in u½Å | the cell's energy in eV above its own minimum, of Al_N(+2) | of Al_N(+1). Brackets mark a point that the curve leaves out, as one charge's electrons are changing their state there or before it, and a dash one that wasn't obtained.", "points": ["-0.73 | -2.83 | 2.692 | 4.809", "-0.60 | -2.33 | 1.476 | 3.500", "-0.45 | -1.72 | 0.638 | 2.508", "-0.33 | -1.30 | 0.308 | 2.035", "0.00 | 0.00 | 0.000 | 1.144", "0.25 | 0.97 | 0.088 | 0.690", "0.50 | 1.93 | 0.288 | 0.331", "0.75 | 2.90 | 0.555 | 0.089", "1.00 | 3.87 | 0.868 | 0.000", "1.32 | 5.10 | (1.206) | 0.166", "1.60 | 6.19 | – | 0.619", "1.88 | 7.29 | – | 1.415", "2.18 | 8.42 | – | 2.611"]}, "host_crystal": {"primitive_cell_Å": ["3.1071 0.0000 0.0000", "-1.5536 2.6908 0.0000", "0.0000 0.0000 4.9789"], "supercell_matrix": [[-4, 0, 0], [1, -2, 2], [2, 5, 0]], "nearest_image_Å": 12.4, "means_over_directions_in_r²SCAN": {"optical_permittivity": 4.24, "static_permittivity": 8.23, "mean_longitudinal_optical_phonon_meV": 113}, "masses_of_one_band_and_valley_in_HSE06": {"electron": {"density_of_states": 0.3, "harmonic_mean": 0.3}, "hole": {"density_of_states": 1.6, "harmonic_mean": 0.64}}}, "notes_on_the_results": {"notes_with_values_in_HSE06_unless_they_name_another_method": ["When the lowest Al_N(+2) was given an electron, it relaxed to a state 0.27 eV above the lowest Al_N(+1), which has a net spin of 3 μB against this one's 1.", "In DD-r²SCAN the bound on the electron's barrier holds only on this straight line. Two parabolas with the mean relaxation energy would cross at under half that height, so a bent path may be far lower."]}, "run_times": ["HSE06 relaxation and search for lower electronic states in our DFT code, 4 runs (160 atoms): 16 to 23 s each on one H100.", "HSE06 in our DFT code: both charges' relaxations, the points of both curves, and the searches for lower electronic states (160 atoms): 138 s on one H100.", "HSE06 relaxation of the perfect supercell, and band edges in the primitive cell, in our DFT code (160 atoms): 16 s on one H200.", "HSE06 electron–phonon couplings with the band edges in our DFT code (160 atoms): 94 s on one H100.", "DD-r²SCAN in our DFT code: both charges' relaxations, the points of both curves, and the searches for lower electronic states (160 atoms): 167 s on one H100.", "DD-r²SCAN relaxation of the perfect supercell, and band edges in the primitive cell, in our DFT code (160 atoms): 17 s on one H200.", "HISS in our DFT code: both charges' relaxations, the points of both curves, and the searches for lower electronic states (160 atoms): 194 s on one H100.", "HISS relaxation of the perfect supercell, and band edges in the primitive cell, in our DFT code (160 atoms): 34 s on one H200.", "r²SCAN in our DFT code: both charges' relaxations, the points of both curves, and the searches for lower electronic states (160 atoms): 1,426 s on 32 vCPUs (Intel Xeon).", "r²SCAN relaxation of the perfect supercell, and band edges in the primitive cell, in our DFT code (160 atoms): 12 s on one H200."]}